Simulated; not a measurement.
{"material": "amorphous SiO₂/largely crystalline HfO₂ with an oxide layer of 75% Nb and 25% Th", "family": "dipole layers between amorphous silica and largely crystalline hafnia", "design": {"dopant": "Nb", "codopant": "Th", "share": 25}, "added_cations_1e14_per_cm2": {"Nb": 5.44, "Th": 1.81}, "method": "Learned potentials made this structure. NEP89 quenched the two films, and PET-MAD relaxed them, and then, with every mass set to 25 u, melted the middle of the stack at 5000 K, held it at 3200 K for 4.5 ps, cooled it to 1400 K in 9 ps and then to 100 K, and relaxed it. r²SCAN at 500 eV (PAW, Γ point, dipole correction) then relaxed it for up to 12 steps, towards 0.12 eV/Å. Atoms tagged 0 stayed where the potentials put them, and those tagged 2 moved as one body. The undoped stacks' and crystalline oxides' values were calculated beforehand in the DFT code, with the same PAW files. A threshold shift is the vacuum step of a blank, which is the same stack with a layer of HfO₂, less this stack's.", "check_against_measurements": "This method missed its check: for six elements, differences between mean shifts were 0.32 V off, where 0.25 was allowed and predicting no change gives 0.44. That supports a large change's direction, and not its size. The other quantities are unchecked. No measured shift was compared for Nb. No measured shift was compared for Th.", "limits": "There is no silicon channel, gate metal or fixed charge, and the layer was put at the interface by hand. The potentials have no explicit long-range electrostatics. PET-MAD's energies favour large dipoles more than r²SCAN's do, so it probably exaggerates differences between layers. The slab's free faces can set its gap. The melt's height is fixed by an assumed volume for each oxide, which the added thickness mostly repeats.", "note": "This is one small glass. Its step scatters from glass to glass by 0.6 to 1.2 V, depending on the layer, so only the mean of many is a prediction. A state's shares are as the DFT code divides it among the atoms, and another division would give other shares.", "zero_of_the_shifts": "The blank only adds HfO₂ to HfO₂, which should shift nothing, yet its vacuum step lies 0.26 ± 0.05 V from that of the stack with no layer, for an unknown cause. So the zero of these shifts is unsure by about that much, and those from the blank were mostly more negative than the measured ones. This layer's mean shift is negative from the blank and positive from the stack with no layer, so the calculation doesn't show which way it moves a threshold.", "threshold_shift_of_all_cells_V": {"mean": -0.131, "standard_error": 0.058, "cells": 126, "mean_from_the_stack_with_no_layer": 0.15}, "r2SCAN": {"vacuum_step_hafnia_less_silica_eV": -1.995, "slab_gap_eV": 3.049, "highest_filled_state_shares": {"O": 0.95, "Si": 0.02, "Hf": 0.0, "Nb": 0.03, "Th": 0.01}, "lowest_empty_state_shares": {"O": 0.32, "Si": 0.01, "Hf": 0.05, "Nb": 0.6, "Th": 0.02}, "threshold_shift_V": 0.629, "largest_force_left_eV_per_angstrom": 0.083, "dopants": {"Nb": {"effective_coordination_number": 4.94, "oxygen_bond_angstrom": 1.937, "share_of_its_oxygens_on_Si": 0.41, "share_of_its_oxygens_on_Hf": 0.34}, "Th": {"effective_coordination_number": 5.5, "oxygen_bond_angstrom": 2.315, "share_of_its_oxygens_on_Si": 0.27, "share_of_its_oxygens_on_Hf": 0.18}}, "Si_O_Si_bridges": 39, "oxygens_on_one_Si": 18, "O_O_bonds": 0}, "structure_from_the_learned_potentials": {"cell_angstrom": [10.5, 10.5, 30.0], "elements": "O O O O O Si Si O Si Si Si Si O O O O O O Si O O O Si O Si Si O Si Si O O O O O O Si O O O O Si O O O O Si Si Si O O O Si Si Si O O O O O O O Si O O O Si O O Si Si O O Hf O O O Hf Hf O O O O Hf O O Hf O O Hf O Hf O O O Hf O O O O O Hf Hf O O O O O O O Hf O O O O O O O Hf Hf Hf Hf O O O O O Hf O O Hf Hf O O Hf Hf O O Hf Hf O Hf Hf O O O Nb O O O O O O Th O O O O O O Nb O O O O Nb Nb Nb Th Nb O O", "tags": "000111011101001011000011101100111010001100010100101011000010011110001111122112112121112111222211122221122222211211121122211122222212112112111221111111111111111111111111111", "positions_angstrom": [[0.65, 7.372, 8.745], [7.923, 1.244, 8.974], [8.606, 9.774, 5.961], [0.937, 9.578, 13.475], [2.098, 2.043, 16.122], [7.918, 6.656, 10.123], [7.054, 9.508, 6.403], [8.856, 5.441, 10.644], [8.143, 2.811, 9.347], [5.295, 7.402, 11.604], [3.577, 5.791, 7.336], [0.46, 5.356, 17.018], [9.646, 9.429, 8.268], [1.666, 3.479, 5.409], [8.912, 7.932, 10.251], [0.365, 2.667, 7.507], [1.037, 1.192, 11.421], [1.913, 6.021, 11.26], [6.63, 6.561, 7.139], [2.725, 1.775, 7.03], [2.504, 6.864, 6.737], [7.392, 6.573, 8.583], [3.223, 9.037, 16.244], [8.912, 0.033, 12.356], [6.768, 3.006, 11.974], [6.426, 0.661, 8.711], [5.537, 0.57, 10.032], [9.355, 4.164, 11.48], [10.016, 9.482, 6.7], [9.395, 3.806, 5.636], [0.166, 4.444, 12.38], [9.46, 3.013, 10.318], [4.979, 0.029, 13.568], [0.58, 0.2, 6.517], [5.563, 3.846, 12.712], [1.262, 1.297, 7.52], [8.175, 3.65, 7.949], [7.003, 2.709, 5.71], [6.915, 3.286, 10.357], [4.193, 7.1, 10.427], [0.353, 3.848, 6.36], [1.536, 0.612, 8.949], [5.041, 6.431, 7.427], [3.099, 10.158, 11.014], [3.737, 4.37, 6.59], [1.49, 5.388, 12.701], [5.783, 1.675, 6.019], [3.136, 2.977, 6.025], [8.214, 3.624, 12.609], [4.432, 2.27, 5.292], [3.793, 2.112, 12.054], [7.929, 3.869, 6.362], [3.218, 5.808, 10.31], [1.653, 0.045, 10.44], [6.676, 9.743, 7.976], [6.801, 7.912, 6.234], [5.627, 1.62, 7.653], [6.175, 0.134, 5.577], [3.742, 10.45, 16.87], [0.434, 5.36, 6.977], [0.163, 8.031, 6.284], [10.203, 8.491, 9.465], [0.627, 9.282, 10.524], [2.751, 4.355, 13.164], [1.068, 6.533, 13.767], [0.928, 6.899, 7.19], [2.892, 5.455, 8.767], [7.207, 5.324, 6.252], [3.985, 3.707, 12.24], [5.046, 0.914, 17.009], [3.937, 4.455, 10.822], [6.349, 0.018, 16.687], [10.2, 8.345, 18.379], [1.477, 0.137, 22.695], [10.222, 8.242, 24.705], [5.423, 3.642, 19.78], [6.587, 7.753, 18.391], [3.224, 1.554, 23.179], [6.711, 7.565, 14.164], [3.498, 3.982, 17.854], [6.726, 0.184, 24.65], [6.593, 1.45, 12.315], [10.222, 6.802, 23.182], [10.27, 1.185, 21.066], [5.081, 1.308, 18.682], [8.453, 5.648, 20.507], [4.973, 7.917, 22.892], [6.052, 7.14, 16.641], [1.452, 0.209, 20.426], [4.927, 6.578, 19.081], [4.974, 9.39, 24.28], [8.485, 5.388, 22.696], [3.224, 0.184, 24.651], [8.471, 7.914, 22.894], [7.074, 2.548, 19.162], [10.463, 1.991, 14.094], [6.698, 1.369, 20.946], [6.72, 8.243, 24.708], [4.973, 2.668, 22.888], [6.725, 5.433, 24.651], [4.974, 4.14, 24.279], [1.441, 5.651, 20.357], [8.105, 9.092, 17.976], [10.227, 5.433, 24.655], [3.224, 5.435, 24.653], [3.225, 8.244, 24.706], [8.485, 0.137, 22.696], [1.476, 5.387, 22.696], [10.226, 0.182, 24.653], [0.378, 8.136, 14.817], [10.074, 9.204, 20.245], [8.474, 2.665, 22.893], [3.213, 6.679, 21.003], [8.323, 3.859, 19.817], [3.236, 9.495, 20.577], [1.473, 7.915, 22.895], [8.472, 6.879, 18.94], [3.363, 7.976, 19.251], [3.222, 6.804, 23.181], [6.721, 6.804, 23.182], [1.474, 9.39, 24.281], [6.866, 9.255, 20.698], [2.969, 4.235, 20.52], [1.726, 9.536, 15.85], [4.979, 0.141, 22.695], [10.226, 2.993, 24.703], [8.474, 9.388, 24.281], [6.722, 2.994, 24.704], [1.477, 2.665, 22.891], [1.476, 4.139, 24.28], [8.539, 10.371, 20.677], [3.226, 2.993, 24.705], [1.393, 7.352, 19.314], [4.833, 5.356, 20.621], [6.723, 1.555, 23.18], [10.222, 6.311, 21.111], [6.652, 6.294, 21.055], [8.477, 4.139, 24.28], [5.192, 10.355, 20.514], [8.248, 0.779, 15.163], [3.512, 2.676, 19.44], [10.225, 1.552, 23.179], [4.975, 5.39, 22.694], [1.845, 1.624, 18.815], [4.478, 5.081, 15.35], [8.312, 0.342, 17.061], [4.743, 2.279, 16.198], [8.335, 0.921, 18.97], [10.048, 9.81, 16.863], [0.231, 7.006, 16.769], [1.345, 9.783, 18.549], [0.674, 4.973, 18.598], [8.888, 2.999, 15.265], [10.038, 1.697, 16.931], [4.035, 8.411, 14.996], [3.141, 7.851, 17.295], [3.26, 1.424, 21.01], [9.09, 8.577, 14.459], [7.523, 2.41, 17.162], [3.341, 3.748, 16.092], [6.689, 6.685, 11.15], [4.678, 6.691, 12.947], [5.121, 9.1, 18.891], [9.64, 4.654, 16.372], [4.709, 0.418, 11.803], [5.179, 6.897, 14.869], [1.182, 0.741, 17.071], [7.23, 9.72, 13.632], [0.061, 0.565, 12.892], [1.714, 4.807, 16.113], [5.697, 8.964, 11.767]]}, "structure_after_r2SCAN": {"cell_angstrom": [10.5, 10.5, 30.0], "elements": "O O O O O Si Si O Si Si Si Si O O O O O O Si O O O Si O Si Si O Si Si O O O O O O Si O O O O Si O O O O Si Si Si O O O Si Si Si O O O O O O O Si O O O Si O O Si Si O O Hf O O O Hf Hf O O O O Hf O O Hf O O Hf O Hf O O O Hf O O O O O Hf Hf O O O O O O O Hf O O O O O O O Hf Hf Hf Hf O O O O O Hf O O Hf Hf O O Hf Hf O O Hf Hf O Hf Hf O O O Nb O O O O O O Th O O O O O O Nb O O O O Nb Nb Nb Th Nb O O", "tags": "000111011101001011000011101100111010001100010100101011000010011110001111122112112121112111222211122221122222211211121122211122222212112112111221111111111111111111111111111", "positions_angstrom": [[0.65, 7.372, 8.745], [7.923, 1.244, 8.974], [8.606, 9.774, 5.961], [0.818, 9.543, 13.414], [2.11, 1.86, 15.942], [7.915, 6.648, 10.113], [7.054, 9.508, 6.403], [8.852, 5.434, 10.632], [8.138, 2.808, 9.33], [5.259, 7.347, 11.535], [3.577, 5.791, 7.336], [0.502, 5.162, 16.825], [9.646, 9.429, 8.268], [1.666, 3.479, 5.409], [8.91, 7.922, 10.255], [0.365, 2.667, 7.507], [1.038, 1.196, 11.391], [1.903, 5.989, 11.245], [6.63, 6.561, 7.139], [2.725, 1.775, 7.03], [2.504, 6.864, 6.737], [7.392, 6.573, 8.583], [3.27, 8.873, 16.066], [8.821, -0.038, 12.206], [6.74, 3.0, 11.92], [6.426, 0.661, 8.711], [5.545, 0.548, 10.034], [9.346, 4.153, 11.454], [10.016, 9.482, 6.7], [9.395, 3.806, 5.636], [0.15, 4.415, 12.356], [9.451, 3.001, 10.302], [5.009, -0.029, 13.534], [0.58, 0.2, 6.517], [5.544, 3.849, 12.651], [1.262, 1.297, 7.52], [8.175, 3.65, 7.949], [7.003, 2.709, 5.71], [6.894, 3.29, 10.314], [4.169, 7.087, 10.355], [0.353, 3.848, 6.36], [1.536, 0.612, 8.949], [5.041, 6.431, 7.427], [3.094, 10.133, 11.012], [3.737, 4.37, 6.59], [1.481, 5.338, 12.672], [5.783, 1.675, 6.019], [3.136, 2.977, 6.025], [8.182, 3.611, 12.561], [4.432, 2.27, 5.292], [3.781, 2.084, 12.042], [7.929, 3.869, 6.362], [3.205, 5.788, 10.297], [1.66, 0.037, 10.427], [6.676, 9.743, 7.976], [6.801, 7.912, 6.234], [5.627, 1.62, 7.653], [6.175, 0.134, 5.577], [3.786, 10.259, 16.735], [0.434, 5.36, 6.977], [0.163, 8.031, 6.284], [10.199, 8.488, 9.462], [0.618, 9.285, 10.527], [2.73, 4.293, 13.129], [1.082, 6.473, 13.746], [0.928, 6.899, 7.19], [2.892, 5.455, 8.767], [7.207, 5.324, 6.252], [3.967, 3.676, 12.192], [5.082, 0.729, 16.824], [3.919, 4.422, 10.781], [6.394, -0.179, 16.557], [10.206, 8.133, 18.197], [1.465, -0.096, 22.488], [10.209, 8.009, 24.498], [5.418, 3.429, 19.629], [6.595, 7.595, 18.258], [3.212, 1.32, 22.971], [6.735, 7.286, 14.0], [3.565, 3.75, 17.65], [6.714, -0.05, 24.442], [6.559, 1.461, 12.299], [10.21, 6.569, 22.974], [10.257, 0.969, 20.869], [5.103, 1.129, 18.489], [8.442, 5.449, 20.303], [4.961, 7.683, 22.684], [6.082, 7.05, 16.502], [1.431, 0.004, 20.214], [4.94, 6.375, 18.877], [4.962, 9.157, 24.073], [8.473, 5.155, 22.488], [3.212, -0.049, 24.444], [8.458, 7.681, 22.686], [7.066, 2.351, 18.997], [10.346, 1.93, 13.962], [6.691, 1.153, 20.754], [6.708, 8.009, 24.501], [4.961, 2.435, 22.681], [6.713, 5.2, 24.443], [4.962, 3.906, 24.071], [1.431, 5.452, 20.155], [8.155, 8.944, 17.905], [10.214, 5.2, 24.448], [3.212, 5.202, 24.446], [3.212, 8.011, 24.498], [8.473, -0.097, 22.488], [1.464, 5.154, 22.489], [10.214, -0.051, 24.446], [0.315, 8.072, 14.729], [10.086, 8.983, 20.086], [8.462, 2.432, 22.686], [3.217, 6.47, 20.802], [8.316, 3.67, 19.616], [3.196, 9.288, 20.368], [1.461, 7.682, 22.687], [8.466, 6.676, 18.744], [3.376, 7.762, 19.049], [3.21, 6.571, 22.973], [6.709, 6.57, 22.974], [1.462, 9.156, 24.073], [6.837, 9.049, 20.501], [2.959, 4.038, 20.297], [1.783, 9.406, 15.683], [4.966, -0.092, 22.488], [10.214, 2.759, 24.495], [8.462, 9.155, 24.073], [6.71, 2.761, 24.497], [1.465, 2.432, 22.684], [1.464, 3.905, 24.073], [8.527, 10.131, 20.459], [3.214, 2.76, 24.498], [1.401, 7.156, 19.135], [4.83, 5.152, 20.414], [6.711, 1.322, 22.972], [10.209, 6.101, 20.908], [6.644, 6.1, 20.85], [8.465, 3.906, 24.072], [5.153, 10.17, 20.319], [8.255, 0.582, 15.023], [3.507, 2.478, 19.238], [10.213, 1.319, 22.971], [4.963, 5.156, 22.487], [1.854, 1.42, 18.624], [4.598, 4.87, 15.213], [8.356, 0.144, 16.902], [4.777, 2.067, 15.976], [8.368, 0.764, 18.803], [10.048, 9.534, 16.572], [0.25, 6.813, 16.627], [1.276, 9.606, 18.346], [0.684, 4.77, 18.408], [8.74, 2.86, 15.122], [10.02, 1.463, 16.782], [4.131, 8.292, 14.844], [3.128, 7.671, 17.097], [3.288, 1.212, 20.811], [9.016, 8.377, 14.295], [7.497, 2.228, 17.008], [3.39, 3.556, 15.884], [6.668, 6.642, 11.118], [4.599, 6.602, 12.839], [5.1, 8.921, 18.715], [9.694, 4.462, 16.17], [4.704, 0.4, 11.788], [5.201, 6.711, 14.725], [1.185, 0.561, 16.863], [7.211, 9.529, 13.507], [-0.038, 0.51, 12.76], [1.795, 4.647, 15.962], [5.668, 8.904, 11.72]]}, "run_times": ["melt and quench of 2 cells with the learned potential PET-MAD, 64 runs (171 atoms): 2,318 to 5,538 s each on 4 vCPUs (AMD EPYC, Intel Xeon).", "r²SCAN relaxation, 128 runs (171 atoms): 137 to 704 s each on 16 vCPUs (AMD EPYC, Intel Xeon).", "HSE06 single point, 4 runs (171 atoms): 494 to 1,164 s each on 16 vCPUs (AMD EPYC, Intel Xeon)."]}